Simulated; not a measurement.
{"formula": "K2RuO4", "space_group": "Pnma", "property": "band gap", "method": {"name": "HSE06, without phonons or spin–orbit coupling", "program": "dft", "known_error": "In our one test on a magnet of a 4d or 5d metal HSE06's gap was about 2 eV wider than the measured one, and in 44 magnetic insulators of 3d metals it missed by 0.7 eV on average."}, "notes": ["Whether the gap is direct is judged in the zone of the magnetic cell, which is twice as large as the crystal's primitive cell and folds its bands.", "Excitations within a partly filled d shell can absorb light far below this gap.", "An atomic sphere holds only a third to three quarters of a 4d or 5d ion's spin.", "The remaining notes are on the crystal's structure and ground state.", "r²SCAN can choose the wrong magnetic order, or give one to a crystal that really has none."], "caution": "The crystal's structure or ground state is in some doubt; see the notes after the results.", "values": {"band_gap_eV": 2.66, "gap_type": "direct", "least_direct_gap_eV": 2.66, "sizes_of_the_largest_moments_within_atomic_spheres_μB": {"Ru": 0.82, "O": 0.18}}, "structure": {"cell": {"a": 7.75, "b": 6.07, "c": 10.66}, "sites": [["K", "4c", 0, 0.25, 0.2065], ["K", "4c", 0.1525, 0.25, 0.5677], ["Ru", "4c", 0.2117, 0.25, 0.9202], ["O", "4c", 0.3173, 0.25, 0.069], ["O", "4c", 0.4861, 0.25, 0.5644], ["O", "8d", 0.212, 0.5129, 0.3408]], "relaxed_in": "r²SCAN", "starting_structure": "a calculated one from the Materials Project"}, "ground_state": {"method": "r²SCAN", "program": "dft", "energy_above_hull_meV_per_atom": 33, "band_gap_eV": 1.34, "magnetic_order": "antiferromagnetic"}, "notes_on_the_results": {"notes": ["The remaining notes are on the crystal's structure and ground state.", "The crystal lies 33 meV per atom above another structure of this formula, one built by analogy with a form of Na₂RuO₄, in space group P2_1/c.", "The ground state leaves out spin–orbit coupling, which is strong on Ru, and can change or remove the moments, and with them the order and any gap."]}, "run_times": {"this_property": ["HSE06 single point with band energies (56 atoms, 4 k-points, bands at 9 k-points, spin-polarised): 2.0 min on 32 vCPUs (AMD EPYC)."]}}